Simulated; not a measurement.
{"series": "Responses to fields and strains: AlN with n Mg on cation sites and n Ti on cation sites, in a cell of 48 formula units, as a film at -2% strain", "what_changes": "the number n", "about": "These values are gathered from the members' own records, and the series may have further members that aren't given here. A pair of members is compared in the methods that have both. The methods disagree on it if two put it in opposite orders, each by more than any stated margin, and it's otherwise too close to tell if one is within that margin. Signs are counted likewise. A percentage is null where the mean size is within the margin. Agreement between methods doesn't show that they're right.", "quantities": [{"quantity": "the wurtzite phase's static permittivity along c", "methods_and_checks": ["DFT, for one domain at 0 K, from structures that the learned potential PET-MAD proposed. Each functional has its own relaxations. Against measurements, the static permittivity of stress-free cells in r²SCAN+rVV10 had errors of −35 to +15% (9 values) in AlN and its alloys."], "members": [{"member": "n = 0 (Al48N48)", "r²SCAN+rVV10": 8.81, "r²SCAN": 8.84, "PBEsol": 9.41, "LDA": 9.16}, {"member": "n = 4 (Al40Mg4Ti4N48)", "r²SCAN+rVV10": 10.3, "r²SCAN": 10.33, "PBEsol": 11.05, "LDA": 10.8}, {"member": "n = 8 (Al32Mg8Ti8N48)", "r²SCAN+rVV10": 10.88, "r²SCAN": 10.92, "PBEsol": 11.72, "LDA": 11.47}], "agreement": {"margin": 0.05, "all methods": {"on_each_member's_sign": {"agree": 3, "disagree": 0}, "on_each_pair's_order": {"agree": 3, "disagree": 0}}, "r²SCAN against r²SCAN+rVV10": {"on_each_member's_sign": {"agree": 3, "disagree": 0}, "on_each_pair's_order": {"agree": 3, "disagree": 0}, "mean_difference": 0.0333, "mean_absolute_difference_as_percent_of_the_mean_size": 0.3, "mean_absolute_difference_in_changes_between_members_as_percent_of_their_mean_size": 0.5}, "PBEsol against r²SCAN+rVV10": {"on_each_member's_sign": {"agree": 3, "disagree": 0}, "on_each_pair's_order": {"agree": 3, "disagree": 0}, "mean_difference": 0.73, "mean_absolute_difference_as_percent_of_the_mean_size": 7.3, "mean_absolute_difference_in_changes_between_members_as_percent_of_their_mean_size": 11.6}, "LDA against r²SCAN+rVV10": {"on_each_member's_sign": {"agree": 3, "disagree": 0}, "on_each_pair's_order": {"agree": 3, "disagree": 0}, "mean_difference": 0.48, "mean_absolute_difference_as_percent_of_the_mean_size": 4.8, "mean_absolute_difference_in_changes_between_members_as_percent_of_their_mean_size": 11.6}}}, {"quantity": "the wurtzite phase's e33, in C/m²", "methods_and_checks": ["DFT, for one domain at 0 K, from structures that the learned potential PET-MAD proposed. Each functional has its own relaxations. Against measurements, the constants e of stress-free cells in r²SCAN+rVV10 had errors of −13 to +24% (14 values) in AlN and its alloys."], "members": [{"member": "n = 0 (Al48N48)", "r²SCAN+rVV10": 1.18, "r²SCAN": 1.13, "PBEsol": 1.24, "LDA": 1.3}, {"member": "n = 4 (Al40Mg4Ti4N48)", "r²SCAN+rVV10": 1.38, "r²SCAN": 1.33, "PBEsol": 1.45, "LDA": 1.54}, {"member": "n = 8 (Al32Mg8Ti8N48)", "r²SCAN+rVV10": 1.34, "r²SCAN": 1.28, "PBEsol": 1.4, "LDA": 1.5}], "agreement": {"margin": 0.015, "all methods": {"on_each_member's_sign": {"agree": 3, "disagree": 0}, "on_each_pair's_order": {"agree": 3, "disagree": 0}}, "r²SCAN against r²SCAN+rVV10": {"on_each_member's_sign": {"agree": 3, "disagree": 0}, "on_each_pair's_order": {"agree": 3, "disagree": 0}, "mean_difference": -0.0533, "mean_absolute_difference_as_percent_of_the_mean_size": 4.1, "mean_absolute_difference_in_changes_between_members_as_percent_of_their_mean_size": 5.0}, "PBEsol against r²SCAN+rVV10": {"on_each_member's_sign": {"agree": 3, "disagree": 0}, "on_each_pair's_order": {"agree": 3, "disagree": 0}, "mean_difference": 0.0633, "mean_absolute_difference_as_percent_of_the_mean_size": 4.9, "mean_absolute_difference_in_changes_between_members_as_percent_of_their_mean_size": 5.0}, "LDA against r²SCAN+rVV10": {"on_each_member's_sign": {"agree": 3, "disagree": 0}, "on_each_pair's_order": {"agree": 3, "disagree": 0}, "mean_difference": 0.147, "mean_absolute_difference_as_percent_of_the_mean_size": 11.3, "mean_absolute_difference_in_changes_between_members_as_percent_of_their_mean_size": 20.0}}}, {"quantity": "the wurtzite phase's d33 with its plane clamped, in pm/V", "methods_and_checks": ["DFT, for one domain at 0 K, from structures that the learned potential PET-MAD proposed. Each functional has its own relaxations. Against measurements, the constants d of stress-free cells in r²SCAN+rVV10 had errors of −22 to +28% (9 values) in AlN and its alloys."], "members": [{"member": "n = 0 (Al48N48)", "r²SCAN+rVV10": 2.65, "r²SCAN": 2.56, "PBEsol": 3.0, "LDA": 3.0}, {"member": "n = 4 (Al40Mg4Ti4N48)", "r²SCAN+rVV10": 3.74, "r²SCAN": 3.61, "PBEsol": 4.26, "LDA": 4.31}, {"member": "n = 8 (Al32Mg8Ti8N48)", "r²SCAN+rVV10": 4.19, "r²SCAN": 4.0, "PBEsol": 4.75, "LDA": 4.9}], "agreement": {"margin": 0.05, "all methods": {"on_each_member's_sign": {"agree": 3, "disagree": 0}, "on_each_pair's_order": {"agree": 3, "disagree": 0}}, "r²SCAN against r²SCAN+rVV10": {"on_each_member's_sign": {"agree": 3, "disagree": 0}, "on_each_pair's_order": {"agree": 3, "disagree": 0}, "mean_difference": -0.137, "mean_absolute_difference_as_percent_of_the_mean_size": 3.9, "mean_absolute_difference_in_changes_between_members_as_percent_of_their_mean_size": 6.5}, "PBEsol against r²SCAN+rVV10": {"on_each_member's_sign": {"agree": 3, "disagree": 0}, "on_each_pair's_order": {"agree": 3, "disagree": 0}, "mean_difference": 0.477, "mean_absolute_difference_as_percent_of_the_mean_size": 13.5, "mean_absolute_difference_in_changes_between_members_as_percent_of_their_mean_size": 13.6}, "LDA against r²SCAN+rVV10": {"on_each_member's_sign": {"agree": 3, "disagree": 0}, "on_each_pair's_order": {"agree": 3, "disagree": 0}, "mean_difference": 0.543, "mean_absolute_difference_as_percent_of_the_mean_size": 15.4, "mean_absolute_difference_in_changes_between_members_as_percent_of_their_mean_size": 23.4}}}, {"quantity": "the wurtzite phase's thickness coupling kt², in %", "methods_and_checks": ["DFT, for one domain at 0 K, from structures that the learned potential PET-MAD proposed. Each functional has its own relaxations. Against measurements, the coupling of stress-free cells in r²SCAN+rVV10 had errors of −4 to +94% (7 values) in AlN and its alloys."], "members": [{"member": "n = 0 (Al48N48)", "r²SCAN+rVV10": 3.9, "r²SCAN": 3.6, "PBEsol": 4.3, "LDA": 4.6}, {"member": "n = 4 (Al40Mg4Ti4N48)", "r²SCAN+rVV10": 5.4, "r²SCAN": 5.0, "PBEsol": 6.0, "LDA": 6.5}, {"member": "n = 8 (Al32Mg8Ti8N48)", "r²SCAN+rVV10": 5.5, "r²SCAN": 5.0, "PBEsol": 6.0, "LDA": 6.7}], "agreement": {"margin": 0.15, "all methods": {"on_each_member's_sign": {"agree": 3, "disagree": 0}, "on_each_pair's_order": {"agree": 2, "disagree": 0, "too_close_to_tell": 1}}, "r²SCAN against r²SCAN+rVV10": {"on_each_member's_sign": {"agree": 3, "disagree": 0}, "on_each_pair's_order": {"agree": 2, "disagree": 0, "too_close_to_tell": 1}, "mean_difference": -0.4, "mean_absolute_difference_as_percent_of_the_mean_size": 8.1, "mean_absolute_difference_in_changes_between_members_as_percent_of_their_mean_size": 12.5}, "PBEsol against r²SCAN+rVV10": {"on_each_member's_sign": {"agree": 3, "disagree": 0}, "on_each_pair's_order": {"agree": 2, "disagree": 0, "too_close_to_tell": 1}, "mean_difference": 0.5, "mean_absolute_difference_as_percent_of_the_mean_size": 10.1, "mean_absolute_difference_in_changes_between_members_as_percent_of_their_mean_size": 12.5}, "LDA against r²SCAN+rVV10": {"on_each_member's_sign": {"agree": 3, "disagree": 0}, "on_each_pair's_order": {"agree": 2, "disagree": 0, "too_close_to_tell": 1}, "mean_difference": 1.0, "mean_absolute_difference_as_percent_of_the_mean_size": 20.3, "mean_absolute_difference_in_changes_between_members_as_percent_of_their_mean_size": 31.3}}}, {"quantity": "the wurtzite phase's C33, in GPa", "methods_and_checks": ["DFT, for one domain at 0 K, from structures that the learned potential PET-MAD proposed. Each functional has its own relaxations. Against measurements, the stiffness of stress-free cells in r²SCAN+rVV10 had errors of −16 to +14% (19 values) in AlN and its alloys."], "members": [{"member": "n = 0 (Al48N48)", "r²SCAN+rVV10": 444.0, "r²SCAN": 443.0, "PBEsol": 412.0, "LDA": 432.0}, {"member": "n = 4 (Al40Mg4Ti4N48)", "r²SCAN+rVV10": 370.0, "r²SCAN": 369.0, "PBEsol": 341.0, "LDA": 356.0}, {"member": "n = 8 (Al32Mg8Ti8N48)", "r²SCAN+rVV10": 319.0, "r²SCAN": 319.0, "PBEsol": 294.0, "LDA": 305.0}], "agreement": {"margin": 1.5, "all methods": {"on_each_member's_sign": {"agree": 3, "disagree": 0}, "on_each_pair's_order": {"agree": 3, "disagree": 0}}, "r²SCAN against r²SCAN+rVV10": {"on_each_member's_sign": {"agree": 3, "disagree": 0}, "on_each_pair's_order": {"agree": 3, "disagree": 0}, "mean_difference": -0.667, "mean_absolute_difference_as_percent_of_the_mean_size": 0.2, "mean_absolute_difference_in_changes_between_members_as_percent_of_their_mean_size": 0.8}, "PBEsol against r²SCAN+rVV10": {"on_each_member's_sign": {"agree": 3, "disagree": 0}, "on_each_pair's_order": {"agree": 3, "disagree": 0}, "mean_difference": -28.7, "mean_absolute_difference_as_percent_of_the_mean_size": 7.6, "mean_absolute_difference_in_changes_between_members_as_percent_of_their_mean_size": 5.6}, "LDA against r²SCAN+rVV10": {"on_each_member's_sign": {"agree": 3, "disagree": 0}, "on_each_pair's_order": {"agree": 3, "disagree": 0}, "mean_difference": -13.3, "mean_absolute_difference_as_percent_of_the_mean_size": 3.5, "mean_absolute_difference_in_changes_between_members_as_percent_of_their_mean_size": 1.6}}}]}